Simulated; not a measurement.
{"formula": "HfCoSi", "space_group": "Pnma", "property": "electric field gradients and quadrupole couplings", "method": {"name": "r²SCAN", "program": "dft", "known_error": "In our tests on 74 crystals, none a known magnet or with a U, 83 quadrupole couplings lay typically 10% from the measured ones, but small ones can be far off, and in four salts with nearly degenerate d orbitals Fe's Mössbauer splittings were mostly 1.6 to 3 times too large."}, "notes": ["The gradients are for atoms at rest. Vzz is the tensor's principal value of largest size. A coupling is the size of eQVzz/h, for the isotope's tabulated quadrupole moment Q (Stone, IAEA, INDC(NDS)-0833, 2021).", "Spin–orbit coupling is left out, which can move the gradients at and beside Hf. In our tests it moved some heavy elements' by next to nothing, and Bi's in Bi₂Se₃ by over half.", "The gradients are those of the magnetic state, whose order, uneven filling of the orbitals or slight distortion can give a site a gradient or an asymmetry that the structure's symmetry forbids. Where it makes a site's atoms differ, the largest is given. An NQR line leaves out the hyperfine field of that order, which would split it.", "The remaining notes are on the crystal's structure and ground state.", "r²SCAN can give a metal moments that are too large, or that the real one lacks, and can choose the wrong order."], "caution": "Some of these results are doubtful; see the notes after them.", "structure": {"cell": {"a": 6.351, "b": 3.86, "c": 7.017}, "sites": [["Hf", "4c", 0.0041, 0.25, 0.1941], ["Co", "4c", 0.1508, 0.25, 0.5649], ["Si", "4c", 0.2834, 0.25, 0.8924]], "relaxed_in": "r²SCAN", "starting_structure": "a calculated one from the Materials Project"}, "values": {"sites": {"Hf": {"Vzz_1e21_V_per_m2": -9.75, "asymmetry": 0.4, "isotope": "177Hf", "quadrupole_coupling_size_MHz": 794, "highest_NQR_line_MHz": 168}, "Co": {"Vzz_1e21_V_per_m2": 3.72, "asymmetry": 0.87, "Vzz_axis": "at 87° to its shortest bond (to Si)", "isotope": "59Co", "quadrupole_coupling_size_MHz": 37.8, "highest_NQR_line_MHz": 7.43}, "Si": {"Vzz_1e21_V_per_m2": -1.5, "asymmetry": 0.99}}}, "ground_state": {"method": "r²SCAN", "program": "dft", "energy_above_hull_meV_per_atom": 0, "magnetic_order": "ferromagnetic"}, "notes_on_the_results": {"notes": ["By Löwdin's projections, Co's d orbitals hold 7.93 electrons, and dxy + dx²−y² − (dxz + dyz)/2 − dz² is +0.07, with z along the axis of Vzz. These counts move charge from anions to cations, so they compare only between sites with like neighbours, and to about 0.03 electron. A positive imbalance makes Vzz more positive, but uneven p orbitals, which aren't counted, often outweigh it.", "At Hf and Si, a coarser mesh of k-points may change the gradient by up to a quarter, or by 0.04 × 10²¹ V/m² where it is small.", "Where the asymmetry is near 1, Vzz's sign and axis say little."]}, "run_times": {"this_property": ["r²SCAN single point with electric field gradients, 2 runs (12 atoms, spin-polarised): 62 s (540 k-points) and 76 s (1,092 k-points) on 16 vCPUs (AMD EPYC).", "r²SCAN single point (12 atoms, 512 k-points, spin-polarised): 68 s on 16 vCPUs (AMD EPYC).", "Together these used 55 vCPU-minutes."]}}